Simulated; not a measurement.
{"formula": "CaPd2AsP", "space_group": "I4mm", "property": "relaxed structure and formation energy", "method": {"name": "r²SCAN", "program": "dft", "known_error": "On compounds other than oxides and halides in our tests, it missed measured formation enthalpies by 0.06 eV per atom and volumes by 1.6% on average. Its competing phases and elements may have used one too. Put on one zero, their energies agreed within 0.13 meV per atom in nine of ten, but about one magnetic run in fifty ended in another state."}, "notes": ["A learned potential took the relaxation's first steps, and DFT finished it. No distortion of lower symmetry was looked for, except any that an order of spins or orbitals brings, so the crystal may be unstable against one.", "The hull is built from a list of measured and predicted phases of these elements, in the same method. Most of those were relaxed by a learned potential and then loosely by DFT, which in a few left the potential's cell as it was.", "In our tests the cohesive energies of 22 transition metals missed by 0.4 eV per atom on average, and a compound carries its elements' errors in proportion.", "The states at the Fermi level are averaged over about 0.1 eV.", "Our list of phases has no other structure of this formula, so none was compared."], "structure": {"cell": {"a": 4.212, "c": 10.023}, "sites": [["Ca", "2a", 0, 0, 0], ["Pd", "4b", 0, 0.5, 0.2412], ["As", "2a", 0, 0, 0.3891], ["P", "2a", 0, 0, 0.6209]], "relaxed_in": "r²SCAN", "before_relaxation": {"source": "a calculated one from the Open Quantum Materials Database", "space_group": "I4mm", "cell": {"a": 4.263, "c": 9.991}, "sites": [["Ca", "2a", 0, 0, 0], ["Pd", "4b", 0, 0.5, 0.2416], ["As", "2a", 0, 0, 0.3878], ["P", "2a", 0, 0, 0.6229]]}}, "values": {"formation_energy_eV_per_atom": -0.855, "energy_above_hull_meV_per_atom": 18, "cohesive_energy_eV_per_atom": 4.16, "band_gap_eV": 0.0, "states_at_fermi_level_per_eV_per_atom": 0.37, "unenhanced_sommerfeld_coefficient_mJ_per_K2_per_mol_of_atoms": 0.87, "density_g_per_cm3": 6.7, "volume_Å3_per_atom": 17.78, "magnetic_order": "none", "dimensions_of_bonding": 3, "is_polar": true, "nearest_neighbours_Å": {"As–P": 2.32, "Pd–P": 2.43, "Ca–As": 3.18}, "neighbours": {"Ca": "4 As at 3.18 Å, 4 Pd at 3.21 Å and 4 P at 3.22 Å [1 more P at 3.80 Å]", "Pd": "2 P at 2.43 Å, 2 As at 2.58 Å and 4 Pd at 2.98 Å [PdP₂As₂ tetrahedron, angles 107 to 120°]", "As": "1 P at 2.32 Å, 4 Pd at 2.58 Å and 4 Ca at 3.18 Å", "P": "1 As at 2.32 Å, 4 Pd at 2.43 Å and 4 Ca at 3.22 Å"}, "lowest_mixture_of_other_formulas": [{"formula": "Ca2Pd4P3", "space_group": "I-4m2", "share_of_atoms": 0.5, "formation_energy_eV_per_atom": -0.978, "structure_is_by_analogy": true}, {"formula": "Ca3Pd4As4", "space_group": "Pmmm", "share_of_atoms": 0.244, "formation_energy_eV_per_atom": -0.964, "structure_is_by_analogy": true}, {"formula": "PdAs2", "space_group": "Pa-3", "share_of_atoms": 0.167, "formation_energy_eV_per_atom": -0.345, "structure_is_from": "the Materials Project"}, {"formula": "Ca2Pd3P3", "space_group": "Immm", "share_of_atoms": 0.089, "formation_energy_eV_per_atom": -1.02, "structure_is_by_analogy": true}], "energy_above_that_mixture_meV_per_atom": 18}, "notes_on_the_results": {"notes": ["Through its 4 P, Ca shares edges with 4 Ca, and corners with 4 Ca (Ca–P–Ca 136°). That count leaves out Pd and As.", "The formation energy is relative to fcc Ca, fcc Pd (ferromagnetic in r²SCAN, unlike the real metal; the moments lower that metal by about 10 meV per Pd atom), black As (not its usual form) and black P (measured enthalpies usually start from red P or else from white P, which lies higher).", "No lower state came from starting with parallel spins."]}, "run_times": {"relaxation_and_ground_state": ["The learned potential PET-MAD, first guess at the structure, which DFT may not use (5 atoms): 13 s on 4 vCPUs (AMD EPYC).", "r²SCAN single point, 5 runs (5 atoms): from 11 s (400 k-points, light settings) to 21 s (972 k-points) on 4 vCPUs (AMD EPYC), summing to 75 s.", "r²SCAN relaxation (5 atoms, 432 k-points, 6 steps): 26 s on 4 vCPUs (AMD EPYC).", "r²SCAN single point with band energies (5 atoms, 512 k-points, bands at 210 k-points): 31 s on 4 vCPUs (AMD EPYC).", "Together these used 9.7 vCPU-minutes."]}}